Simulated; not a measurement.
{"formula": "Mo2Ga2C", "space_group": "P6_3/mmc", "property": "dilute substitutional solute", "of": {"solute": "O", "on_the_site_of": "C"}, "method": {"name": "r²SCAN supercell, relaxed in a fixed cell and corrected for its strain", "program": "dft", "known_error": "In pure non-magnetic metals, plain r²SCAN missed 22 measured heats of solution by 0.13 eV on average and up to 0.5, 32 changes of volume by 0.6 Å³ and up to 3.8, with transition metals' the worst, and 18 bindings with a vacancy by 0.07 eV and up to 0.2, and all three heats at saturation were 0.3 to 0.7 eV too high; no compound was checked."}, "notes": ["One atom of O took the place of one of C in a supercell of 90 atoms that repeats every 9.1 Å, and the atoms were relaxed in the fixed cell."], "values": {"replaces": "C", "heat_of_solution_from_its_element_eV": -0.18, "chemical_potential_of_the_replaced_atom_for_that_heat_from_its_element_eV": -0.13, "heat_of_solution_at_saturation_eV": 3.18, "change_of_volume_Å3_per_solute_atom": -2.7}, "structure": {"cell": {"a": 3.048, "c": 17.96}, "sites": [["Mo", "4f", "1/3", "2/3", 0.0652], ["Ga", "4f", "1/3", "2/3", 0.6817], ["C", "2a", 0, 0, 0]], "relaxed_in": "r²SCAN", "starting_structure": "a calculated one from the Materials Cloud three-dimensional crystals database, as copied in the data set Massive Atomic Diversity"}, "ground_state": {"method": "r²SCAN", "program": "dft", "energy_above_hull_meV_per_atom": 22, "magnetic_order": "none"}, "notes_on_the_results": {"notes": ["Its heat of solution on C is −0.18 eV, counted from O₂ molecules, so dissolving it gives off heat. By these energies the host lies above a mixture of other phases, and so can't grow in equilibrium. The conditions that those would set stand in for its growth, and of them the one that favours the solute most is taken, with a chemical potential, counted from the element at 0 K, of −0.13 eV for C, in equilibrium with solid MoC from the Materials Project, solid MoGa₂ from Alexandria and solid Mo₃Ga from the Materials Project. At saturation the heat on C is 3.18 eV, with chemical potentials, counted from the elements at 0 K, of −3.36 eV for O and −0.13 eV for C, in equilibrium with solid MoC from the Materials Project, solid MoGa₂ from Alexandria, solid Mo₃Ga from the Materials Project and solid Ga₂O₃ from the Materials Project. That heat depends on how stable solid MoGa₂ really is, for which only a predicted structure was used. The higher the heat at saturation, the less dissolves there. The other elements' sites weren't calculated, and may be cheaper. The host lies 22 meV per atom above its competing phases of other formulas, and is taken as level with them for the chemical potentials, which is a convention: setting them by the host and some of those phases could move a heat by many times that much.", "Relaxing moves the nearest atoms: 6 Mo by 0.05 Å outwards. The O stays on the site, and as nearest neighbours has 6 Mo at 2.16 Å. By the cell's stress and the host's bulk modulus, each atom of O would shrink the crystal by 2.7 Å³, or 19% of a mean atom's volume. This state has no moments, and no run started with one on the solute.", "No site between the atoms was calculated. The cell was relaxed again after the O had been pushed 0.3 Å off its place, so that no symmetry could hold it. That gained no more than 0.02 eV. A lower form may still have been missed. Zero-point motion and the entropy of vibrations are left out."]}, "run_times": {"this_property": ["Choice of a supercell: 2 s on 16 vCPUs (AMD EPYC).", "r²SCAN single point (10 atoms, 1,764 k-points): 27 s on 4 vCPUs (AMD EPYC).", "r²SCAN single point, 2 runs (10 atoms, 1,764 k-points): 32 s each on 4 vCPUs (AMD EPYC).", "r²SCAN single point, 2 runs (90 atoms): 53 s (18 k-points, spin-polarised) and 1.8 min (196 k-points) on 16 vCPUs (AMD EPYC).", "r²SCAN relaxation in a fixed cell, 3 runs (90 atoms, 18 k-points): from 33 s (4 steps) to 2.5 min (7 steps) on 16 vCPUs (AMD EPYC), summing to 3.7 min.", "Together these used 1.8 vCPU-hours.", "Its runs, timed or not, include those on the perfect crystal, but not any shared ones behind its elements' energies and its competing phases."]}}